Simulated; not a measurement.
{"fragment": "CH3OH", "formula": "CH4O", "covered_by": "CO*, 14 in the cell, or 12.5 a nm²", "face": "Mo(110)", "about": "Part of a network of reactions for the thermal atomic layer deposition of Mo on itself. The slab was cut from the crystal at rev-vdW-DF2's lattice (a = 3.149 Å), and is 6.7 Å thick, with its lowest 50% of atoms held. In rev-vdW-DF2's tests of this slab with Cl, CO and an adatom, a finer k-mesh than the energies' moved an energy of adsorption by up to 0.03 eV (1.5%), a wider cell (where the site was the same) by 0.02 eV (0.8%), and more held layers by 0.02 eV (0.9%), where the percentages are of those energies' mean size. ", "method": "Plane-wave PAW DFT in our DFT code. rev-vdW-DF2 made the structures and vibrations, from starts that learned potentials proposed, and r²SCAN+rVV10, optB88-vdW and RPBE are single points on those structures. optB88-vdW is close kin to rev-vdW-DF2, so their agreement shows little. RPBE has no dispersion, so it binds large fragments too weakly, to the slab and to each other. A star marks what is adsorbed. Energies are electronic, with no zero-point energy unless they say so. PET-MAD ran with D3 dispersion. The slab is Mo64, with its lowest 32 atoms held, in a cell of 1.12 nm² by 27.5 Å, with a dipole correction. Its k-mesh is 2×2 shifted for structures and 3×3 for energies, which are extrapolated from a Gaussian smearing of 0.2 eV. Each energy had a search for lower electronic states. rev-vdW-DF2's also tested for a magnet, and the other methods have spin only where it found one. In a bond or a structure the slab's atoms are marked (s) and the layer's (l), and z is from the slab's highest atom under the layer alone. Atoms count as bonded within 1.22 times the sum of their covalent radii plus 0.1 Å, and hollows of different stacking aren't told apart. Wavenumbers are with the slab held still, so by the reduced mass the stretch of a bond to one of its atoms is too low, by up to about half where that atom is much the lighter. The layer is held still too, so the stretch of a heavy atom's bond to one of its light atoms can be several times too low. The layer's copies are spectators, and whatever the equation names is added to them. Every structure has that same count, which stay whole on the slab but are arranged anew, and its energy is taken against the layer alone, as its own search arranged it, which needn't be the lowest way. What is added can squeeze the spectators into the rest of a small cell, which can cost more than on a wide face at this coverage. Only a metal atom that is added, bare or in a complex, may bond to spectators, and not if one of its ligands is their like. Any other bond to one counts as another species, and so as another step. Whether such a layer would form, or last at a process's temperature, isn't tested here.", "the_layer_alone_in_rev-vdW-DF2": {"copies_by_their_bonds": {"C to 1 Mo": 6, "C to 2 Mo": 4, "C to 3 Mo": 4}}, "known_errors": ["Against 9 binding energies of H, O and small molecules on Ru, Rh and Ir, derived from measurements, the mean absolute error was 0.33 eV (29% of the mean size) in rev-vdW-DF2, 0.49 (43%) in r²SCAN+rVV10, 0.33 (29%) in optB88-vdW and 0.29 (25%) in RPBE. In rev-vdW-DF2, all of them were too strong. RPBE's error is mostly that of NH₃ and two alkanes, which it binds too weakly or not at all. In rev-vdW-DF2, 7 differences between them of over 0.2 eV (0.61 on average) were 25% off, and 100% had the right sign. So rev-vdW-DF2 missed our pass mark (0.2 eV and 25%, with differences under 50% off and 85% right in sign). Trends between faces are barely tested. No measured case had a halogen, a precursor or a large ligand, or was on Mo or a compound.", "That check is of clean faces. Among spectators only two values were checked, water's binding among O on Ru and CO's barrier to burning among O on Rh (with 0.44 of a layer, against the measured 0.5), and the mean absolute error was 0.18 eV (20% of the mean size) in rev-vdW-DF2, 0.33 (37%) in r²SCAN+rVV10, 0.18 (21%) in optB88-vdW and 0.27 (30%) in RPBE. These are too few for a pass.", "A lower arrangement may exist. A fragment that is no step's reactant has seldom had such a start.", "Of 161 random states and tops on covered faces, a search twice as long from another seed found one lower by over 0.1 eV for 29 (18%), by 1.12 eV at most, and only a higher one for 25. It found one for 1 of the 2 that had none.", "In 14 random cases with no spin in the narrower cells, VASP's r²SCAN+rVV10 gave the saddles' heights over their two ends within 0.008 eV of this program's on average (1.0% of their mean size), and 0.04 eV at worst."], "search": "The learned potential PET-MAD relaxed 72 starts, and then 32 changes to the lowest. Another learned potential relaxed the lowest again. DFT relaxed 6 of the proposed structures. The given state is from one that was taken from the path of a step.", "reaction": "CH3OH(g) → CH3OH*", "its_energy_eV": {"covered": {"rev-vdW-DF2": -0.5, "r²SCAN+rVV10": -0.93, "optB88-vdW": -0.41, "RPBE": 0.98, "range": "1.91 eV, 271% of their mean size (0.52 eV without RPBE)", "signs": "differ, but only by RPBE's"}, "clean": {"rev-vdW-DF2": -0.84, "r²SCAN+rVV10": -0.96, "optB88-vdW": -0.87, "RPBE": -0.27}}, "rise_from_the_clean_face_eV": {"rev-vdW-DF2": 0.34, "r²SCAN+rVV10": 0.03, "optB88-vdW": 0.46, "RPBE": 1.25, "range": "1.22 eV, 235% of their mean size (0.43 eV without RPBE)", "signs": "too near zero to tell"}, "in_rev-vdW-DF2": {"bonded": "O to 1 Mo", "bonded_on_the_clean_face": "O to 1 Mo", "bonds_to_the_slab_Å": {"O5–Mo(s)": [2.25]}, "own_bonds_Å": {"C1–H2": 1.09, "C1–H3": 1.09, "C1–H4": 1.09, "C1–O5": 1.47, "O5–H6": 0.98}, "bader_charge_e": 0.11, "bader_charges_e": {"C1": 0.4, "H2": 0.07, "H3": 0.07, "H4": 0.08, "O5": -1.1, "H6": 0.58}, "work_function_eV": {"the_layer_alone": 6.69, "with_it": 6.41}, "wavenumbers_cm-1": "121 174 197 211 257 282 350 893 1053 1123 1303 1421 1433 1449 2993 3077 3132 3589", "to_the_nearest_spectators_Å": ["H6–C(l) 2.34", "H2–O(l) 2.40", "H4–O(l) 2.50"], "structure_Å": "C1 0.00 0.00 3.58; H2 -0.97 -0.29 4.00; H3 0.83 -0.37 4.20; H4 0.06 1.08 3.47; O5 0.12 -0.60 2.24; H6 -0.04 -1.56 2.35; Mo(s) 0.33 -0.26 0.03; C(l) -2.19 -2.22 1.69; O(l) -2.93 0.56 2.90; O(l) 1.30 3.16 2.84"}, "run_times": ["a search for a fragment's layers with the learned potential PET-MAD (104 atoms): 2,762 s on 16 vCPUs (AMD EPYC).", "anneals by molecular dynamics, and relaxations with a learned potential, and not DFT (92 atoms): 118 s on one shared H100.", "relaxations with a learned potential, and not DFT, 2 runs (92 to 98 atoms): 1 s each on one shared H100.", "rev-vdW-DF2 relaxation of a slab in our DFT code, 10 runs (92 to 98 atoms): 68 to 874 s each on 16 vCPUs (AMD EPYC, Intel Xeon).", "rev-vdW-DF2 single point on a slab in our DFT code, with a search for lower electronic states, 4 runs (92 to 98 atoms): 29 to 950 s each on 16 vCPUs (AMD EPYC, Intel Xeon).", "a search for a fragment's poses with the learned potential PET-MAD (70 atoms): 112 s on 16 vCPUs (AMD EPYC).", "a search for a fragment's poses among spectators with the learned potential PET-MAD (98 atoms): 543 s on 16 vCPUs (Intel Xeon).", "r²SCAN+rVV10 single point on a slab in our DFT code, with a search for lower electronic states, 2 runs (92 to 98 atoms): 184 to 403 s each on 16 vCPUs (AMD EPYC, Intel Xeon).", "optB88-vdW single point on a slab in our DFT code, with a search for lower electronic states, 2 runs (92 to 98 atoms): 70 to 194 s each on 16 vCPUs (AMD EPYC, Intel Xeon).", "RPBE single point on a slab in our DFT code, with a search for lower electronic states, 2 runs (92 to 98 atoms): 151 to 222 s each on 16 vCPUs (Intel Xeon).", "rev-vdW-DF2 force constants of an adsorbate by finite differences in our DFT code (98 atoms): 2,482 s on 16 vCPUs (Intel Xeon)."]}